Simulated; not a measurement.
{"material": "amorphous Si₆₉Y₃₁ oxynitride with 20% N", "nominal_atomic_percent": {"N": 12.53, "O": 50.12, "Si": 25.77, "Y": 11.58}, "how_its_cells_were_made": "The learned potential PET-MAD-S 1.6 cooled 6 melts of about 100 atoms (starting temperature 3600 to 4200 K) at 80 to 92 K/ps, with its pressure corrected to DFT's, to 45% of their starting temperature, and then to 300 K in a few ps. VASP, in r²SCAN+rVV10 without spin, then relaxed each glass's atoms and volume at 0 K. Springs kept the hot anions from pairing. So fast a quench leaves more disorder than a real glass has, and the composition may really crystallise or unmix.", "cell": "Number 2 of 6. One cell's values scatter about the glass's.", "atoms_in_the_cell": {"N": 13, "O": 49, "Si": 26, "Y": 11}, "structure": {"method": "A learned potential's quench, last relaxed in r²SCAN+rVV10 by our DFT code.", "cubic_cell_side_angstrom": 10.812, "positions_angstrom": {"N": [[9.84, 5.12, 5.67], [5.34, 10.57, 9.42], [6.44, 8.68, 0.47], [9.07, 5.17, 8.42], [10.13, 5.42, 2.77], [0.78, 7.81, 7.49], [6.27, 9.07, 6.16], [8.84, 9.96, 5.08], [10.16, 0.06, 2.76], [0.82, 10.72, 5.24], [2.04, 8.09, 9.93], [8.23, 10.49, 10.13], [3.02, 5.77, 0.37]], "O": [[9.81, 1.72, 4.96], [3.82, 4.08, 9.1], [3.64, 1.56, 10.41], [5.37, 6.53, 5.35], [3.19, 2.03, 6.51], [3.64, 10.62, 4.89], [1.03, 6.3, 4.6], [6.9, 6.09, 1.3], [7.99, 3.42, 6.74], [10.38, 7.0, 9.82], [8.48, 9.45, 7.63], [5.86, 2.44, 9.11], [1.93, 9.76, 2.98], [9.79, 0.78, 8.02], [2.77, 4.73, 6.57], [7.73, 7.29, 4.66], [0.22, 3.16, 1.55], [1.14, 0.23, 0.69], [7.34, 0.3, 2.56], [7.73, 7.07, 9.72], [5.28, 1.75, 3.25], [4.95, 4.14, 2.03], [6.49, 3.91, 4.08], [2.27, 8.52, 5.35], [10.51, 3.14, 7.52], [6.11, 1.5, 0.67], [3.83, 6.1, 3.03], [2.54, 3.8, 2.0], [6.91, 0.71, 6.35], [1.71, 1.48, 2.93], [0.98, 7.31, 1.52], [4.81, 10.4, 1.83], [6.26, 5.09, 8.85], [3.65, 8.26, 1.22], [10.67, 9.59, 9.32], [3.44, 7.39, 7.24], [8.98, 7.66, 1.33], [10.12, 8.02, 3.52], [1.28, 1.71, 8.93], [5.21, 3.67, 6.88], [7.38, 6.76, 7.13], [0.9, 3.64, 4.17], [0.87, 4.76, 9.41], [9.55, 4.96, 0.26], [3.94, 3.65, 4.53], [5.87, 8.24, 2.93], [9.79, 2.35, 10.16], [2.75, 9.94, 7.63], [8.54, 3.13, 2.08]], "Si": [[5.11, 8.8, 1.64], [6.58, 7.45, 5.88], [3.59, 5.1, 1.8], [6.69, 9.89, 10.12], [5.22, 1.33, 10.09], [10.34, 7.08, 2.23], [0.02, 5.08, 4.35], [10.2, 5.4, 9.67], [7.58, 5.98, 8.53], [5.32, 3.83, 8.5], [7.55, 7.29, 0.5], [2.27, 8.51, 7.03], [9.67, 4.18, 1.67], [10.48, 2.04, 8.78], [9.32, 4.24, 7.0], [5.87, 0.76, 2.11], [10.11, 0.15, 4.5], [5.14, 3.33, 3.45], [2.21, 10.0, 4.57], [0.99, 0.09, 2.28], [2.39, 7.36, 0.62], [0.52, 8.1, 9.14], [3.76, 3.5, 6.18], [9.25, 10.27, 8.81], [1.33, 3.01, 2.73], [7.65, 10.04, 6.29]], "Y": [[4.74, 10.74, 6.67], [6.26, 6.04, 3.32], [8.99, 1.21, 1.07], [10.05, 7.54, 5.67], [8.11, 9.05, 3.17], [1.02, 1.93, 6.08], [2.17, 3.23, 10.43], [3.17, 6.41, 5.11], [7.72, 2.31, 5.04], [2.7, 5.96, 8.69], [2.37, 10.55, 9.8]]}}, "density": {"method": "The volume that VASP's r²SCAN+rVV10 gave after the learned potential's quench.", "known_error": "It was 4% from the measured density (root mean square) in 45 oxide glasses and dense films.", "g_per_cm3": 3.51}, "thermal_conductivity": {"method": "Calculated by the harmonic theory of Allen and Feldman, in r²SCAN+rVV10 without spin, by our plane-wave PAW DFT code. That relaxed the cell's atoms again at its volume, to 0.003 eV/Å, and found its force constants by perturbation theory, at 500 eV and Γ. They were interpolated to 4×4×4 wavevectors, with the long-ranged forces of the Born charges. A mode's diffusivity sums its couplings to the others by the heat flux, and we gave that sum's delta function a Gaussian's standard deviation of 1.4 meV, which is four spacings of the lower half of the modes. The modes have Bose–Einstein statistics, and the structure is frozen at every temperature. Anharmonicity, the long free paths of sound waves, any electrons' heat and a film's interfaces are left out.", "known_error": "It usually reads low, and it failed its check on films. For about 55 bulk oxide glasses at room temperature, it gave a median 0.8 of the measured value, and 0.65 to 1.1 for eight in ten. About a quarter of those were measured as diffusivities, which we multiplied by our own heat capacities. For 19 oxide and nitride films the median was 0.8 too, but that range was 0.5 to 1.6, and it predicted the changes between one laboratory's films no better than assuming none. In–Zn and In–Ga–Zn oxides read 0.45 to 0.75, and no oxide of Hf or Zr could be checked. Other temperatures are nearly unchecked, and the cold values can be much lower still, as Si₃N₄'s was at 100 K.", "at_300_k_w_per_m_k": 0.867, "along_x_y_and_z_at_300_k_w_per_m_k": [0.798, 0.929, 0.874], "by_temperature_w_per_m_k": {"100 K": 0.441, "150 K": 0.605, "200 K": 0.721, "250 K": 0.805, "300 K": 0.867, "400 K": 0.953, "500 K": 1.01, "600 K": 1.04}}, "dielectric_response": {"method": "Perturbation theory in r²SCAN+rVV10 by our DFT code, on a shifted 2×2×2 mesh, with the ions' part from the harmonic modes at Γ. One soft mode can dominate that part in a cell.", "known_error": "These weren't themselves checked against measurements. In 356 oxide cells both constants were a median 2% above those of a method in VASP, whose static constant erred by about 25% against measured oxides. That one was 1.6 to 1.8 times too high for five of nine films with much La or Zr, and only 0.4 to 0.6 of the four highest measured constants, those of Nb₂O₅, SrTa₂O₆, LaLuO₃ and a bismuth borate.", "electronic_dielectric_constant": 3.17, "static_dielectric_constant": 10.7, "mean_born_charges_e": {"N": -2.27, "O": -1.94, "Si": 3.23, "Y": 3.7}}, "run_times": ["r²SCAN+rVV10 relaxation, perturbation theory with a field and Allen–Feldman sums in our DFT code (99 atoms): 463 s on 16 vCPUs (AMD EPYC)."]}